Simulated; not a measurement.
{"formula": "Pb4GeTe5", "space_group": "I4", "property": "band gap", "method": {"name": "HSE06, without phonons or spin–orbit coupling, but for the values that name the coupling", "program": "dft", "known_error": "In our tests on 56 compounds of Tl, Pb or Bi, HSE06 without spin–orbit coupling missed the measured gap by 0.5 eV on average, and was usually too wide."}, "notes": ["The change that spin–orbit coupling makes to the gap is from HSE06 made self-consistent with it.", "The gap with the coupling is the one to compare with measurement.", "In our tests on 16 gaps under 4 eV, HSE06 with the coupling was 0.2 eV narrower than measured on average, and it can be 1 eV narrower in an ionic crystal.", "Coordinates of k are in the reciprocal axes of the conventional cell.", "The remaining notes are on the crystal's structure and ground state.", "The ground state's two gaps alone don't show whether spin–orbit coupling has inverted the bands."], "caution": "Some of these results are doubtful; see the notes after them.", "values": {"band_gap_eV": 1.21, "gap_type": "direct", "valence_top_at": "zone-boundary point k = (0.5, 0, 0.5)", "conduction_bottom_at": "zone-boundary point k = (0.5, 0, 0.5)", "least_direct_gap_eV": 1.21, "band_gap_with_spin_orbit_eV": 0.4, "least_direct_gap_with_spin_orbit_eV": 0.4}, "structure": {"cell": {"a": 10.099, "c": 6.457}, "sites": [["Pb", "8c", 0.0949, 0.3028, 0], ["Ge", "2a", 0, 0, 0.4697], ["Te", "2a", 0, 0, 0.0404], ["Te", "8c", 0.0977, 0.2852, 0.5131]], "relaxed_in": "r²SCAN+rVV10", "starting_structure": "a calculated one from the Alexandria database"}, "ground_state": {"method": "r²SCAN+rVV10", "program": "dft", "energy_above_hull_meV_per_atom": 26, "band_gap_eV": 1.05, "band_gap_with_spin_orbit_eV": 0.29, "magnetic_order": "none"}, "notes_on_the_results": {"notes": ["In so narrow a gap the coupling may have inverted the bands, which this calculation doesn't check."]}, "run_times": {"this_property": ["HSE06 single point with band energies, 2 runs (10 atoms, bands at 5 k-points): 32 s (3×3×3 k-mesh) and 56 s (45 k-points) on 16 vCPUs (Intel Xeon).", "HSE06+SOC single point with band energies, 4 runs (10 atoms, 45 k-points): from 2.9 min (bands at 3 k-points) to 8.6 min (bands at 15 k-points) on 32 vCPUs (Intel Xeon), summing to 27 min.", "Together these used 15 vCPU-hours."]}}